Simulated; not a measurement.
{"formula": "Sn(PF6)F", "space_group": "P1", "property": "point defect", "of": {"defect": "interstitial Li"}, "method": {"name": "HSE06 supercell at one k-point, with the atoms held where r²SCAN+rVV10 left them after a search in PBEsol, and corrected for its size", "program": "VASP 6.6.1, with our DFT code for the band gap and the permittivities, and pydefect 0.10.1 for the correction"}, "notes": ["Charges from +1 to −1 were calculated, in a supercell of 90 atoms whose images lie 10.4 Å apart. There, at one mean-value k-point, away from Γ, VASP relaxed seven defect structures with PBEsol, and then, with r²SCAN+rVV10, the best at each charge that the defect held. A relaxation stops, often at its first step in the second functional, once it is predicted to gain under 4 meV more in the first or 8 meV in the second, and that gain is counted. One that runs out of steps may have up to 50 meV left. The size correction (after Kumagai and Oba) uses a static permittivity of 10.9 to 17.9 by axis.", "Only its likeliest places were calculated, so a lower one may have been missed. Only the nearest neighbours are listed, so longer bonds may be left out.", "The remaining notes are on the crystal's structure and ground state.", "The gap of a halide in r²SCAN+rVV10 is typically 25 to 35% too narrow, by our tests."], "caution": "Some of these results are doubtful; see the notes after them.", "values": {"host_band_gap_eV": 6.24, "stable_charges": [1], "further_charges_may_be_stable": true, "transition_levels": []}, "structure": {"cell": {"a": 4.697, "b": 6.998, "c": 7.218, "alpha": 105.32, "beta": 103.42, "gamma": 90.5}, "sites": [["Sn", "1a", 0, 0, 0], ["Sn", "1a", 0.3491, 0.6933, 0.597], ["P", "1a", 0.5954, 0.5394, 0.0864], ["P", "1a", 0.887, 0.158, 0.5167], ["F", "1a", 0.0279, 0.9495, 0.4279], ["F", "1a", 0.0847, 0.1621, 0.7375], ["F", "1a", 0.1533, 0.2774, 0.4795], ["F", "1a", 0.3365, 0.4197, 0.1269], ["F", "1a", 0.3923, 0.5331, 0.8649], ["F", "1a", 0.4656, 0.7466, 0.1751], ["F", "1a", 0.5396, 0.9243, 0.868], ["F", "1a", 0.627, 0.0338, 0.5547], ["F", "1a", 0.6955, 0.1438, 0.2962], ["F", "1a", 0.7233, 0.3342, 0.9894], ["F", "1a", 0.7583, 0.3624, 0.6064], ["F", "1a", 0.8007, 0.5497, 0.301], ["F", "1a", 0.8573, 0.6612, 0.0399], ["F", "1a", 0.986, 0.7701, 0.7274]], "relaxed_in": "r²SCAN+rVV10", "starting_structure": "a guess, made by putting other elements into another crystal's structure, and relaxing or resizing it with learned potentials"}, "ground_state": {"method": "r²SCAN+rVV10", "program": "our DFT code", "energy_above_hull_meV_per_atom": 0, "magnetic_order": "none"}, "notes_on_the_results": {"notes": ["VASP then ran HSE06 on three of the defect's structures and on the perfect cell, with the atoms held. Those are the states that were stable in r²SCAN or might become so, and the hybrid hasn't tested any other charge. The valence-band top is the perfect cell's highest level, moved by r²SCAN's step from its k-point to the true top, and the gap of 6.2 eV is HSE06's by our DFT code. These values leave out spin–orbit coupling, which narrows the ground state's gap by 0.05 eV.", "The study in r²SCAN has these doubts. A charge more negative than 0 would be unusual for this defect, and isn't counted. Whether a charge more negative than +1 is stable isn't known, since that turns on an energy that this method can't give. The hybrid ran only on its structures, so a level beside a charge of −1 isn't settled here either.", "As the Fermi level rises through the gap, the defect's charge seems to go from +1 to −1. (+1/−1) isn't settled, and came out 4.04 eV above the valence-band top and 2.20 eV below the conduction-band bottom. It takes more than one electron at once (negative U), and there the charge 0 lies 1.57 eV higher.", "Counting from the valence-band top, the study from r²SCAN+rVV10's energies, in the same gap, has (+1/−1) at 3.89 eV. Not all of that study's levels are settled.", "At a charge of +1, it has 4 F at 1.87 to 1.99 Å. At a charge of −1, it has 4 F at 1.82 to 1.90 Å, and 2 F atoms have moved 0.8 to 1.0 Å off their sites.", "At a charge of +1 at least one starting structure didn't settle, or rearranged the whole cell, and is left out. At a charge of −1 the defect has more electrons than its kind usually holds. The extra electrons may be trapped on the host's atoms beside it, and no run shows whether they would be lower if trapped far away.", "HSE06 often makes so wide a gap too narrow, by a few tenths of an eV or, in the widest, by over 2 eV, so levels may lie further from one edge or both than is given, and one just inside the true gap may be missed."], "on_the_method": {"known_error": "This sort of defect wasn't checked systematically, but donors' levels deeper than 0.1 eV were 0.3 eV from measured ones on average, and anion vacancies' 0.5 eV."}}, "run_times": {"this_property": ["Our DFT code, r²SCAN single point (18 atoms, 45 k-points): 16 s on 4 vCPUs (AMD EPYC).", "Our DFT code, r²SCAN single point (18 atoms, 200 k-points): 14 s on 16 vCPUs (AMD EPYC).", "Our DFT code, r²SCAN single point with band energies, 3 runs (18 atoms, 45 k-points): from 6 s (bands at 30 k-points) to 20 s (bands at 170 k-points) on 16 vCPUs, summing to 37 s.", "Our DFT code, HSE06 single point with band energies (18 atoms, 36 k-points, bands at 2 k-points): 2.1 min on 16 vCPUs (Intel Xeon).", "Our DFT code, r²SCAN single point with band energies (18 atoms, 96 k-points, bands at 4 k-points): 6 s on 16 vCPUs (AMD EPYC).", "Our DFT code, r²SCAN DFPT Γ-point phonons, permittivity and Born charges with their ground state (18 atoms, 45 k-points, further k-points of its own for the field's response): 96 s on 16 vCPUs (Intel Xeon).", "pydefect, finite-size charge corrections, 8 runs: 2 to 3 s each on 4 vCPUs, summing to 21 s.", "Its runs, timed or not, include those on the perfect crystal, and the semilocal search for the defect's structures."]}}